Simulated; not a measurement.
{"formula": "TaNb2Ru", "space_group": "P4/mmm", "property": "electric field gradients and quadrupole couplings", "method": {"name": "r²SCAN", "program": "dft", "known_error": "In our tests on 74 crystals, 83 quadrupole couplings of various elements lay typically 10% from the measured ones, and within 25% four times in five, though small ones can be far off."}, "notes": ["The gradients are for atoms at rest. Vzz is the tensor's principal value of largest size. A coupling is the size of eQVzz/h, for the isotope's tabulated quadrupole moment Q (Stone, IAEA, INDC(NDS)-0833, 2021).", "Spin–orbit coupling is left out, which can move the gradients at and beside Ta. In our tests it moved some heavy elements' by next to nothing, and Bi's in Bi₂Se₃ by over half."], "caution": "Some of these results are doubtful; see the notes after them.", "structure": {"cell": {"a": 3.217, "c": 6.519}, "sites": [["Ta", "1a", 0, 0, 0], ["Nb", "2h", 0.5, 0.5, 0.2569], ["Ru", "1b", 0, 0, 0.5]], "relaxed_in": "r²SCAN", "starting_structure": "a calculated one from the Alexandria database"}, "values": {"sites": {"Ta": {"Vzz_1e21_V_per_m2": 20.9, "asymmetry": 0.0, "isotope": "181Ta", "quadrupole_coupling_size_MHz": 1604, "highest_NQR_line_MHz": 344}, "Nb": {"Vzz_1e21_V_per_m2": 0.36, "asymmetry": 0.0, "Vzz_axis": "along c", "isotope": "93Nb", "quadrupole_coupling_size_MHz": 2.78, "highest_NQR_line_MHz": 0.464}, "Ru": {"Vzz_1e21_V_per_m2": -6.22, "asymmetry": 0.0, "isotope": "101Ru", "quadrupole_coupling_size_MHz": 69.2, "highest_NQR_line_MHz": 20.8}}}, "ground_state": {"method": "r²SCAN", "program": "dft", "energy_above_hull_meV_per_atom": 46, "magnetic_order": "none"}, "notes_on_the_results": {"notes": ["By Löwdin's projections, Nb's d orbitals hold 4.25 electrons, and dxy + dx²−y² − (dxz + dyz)/2 − dz² is +0.01, with z along the axis of Vzz. These counts move charge from anions to cations, so they compare only between sites with like neighbours, and to about 0.03 electron. A positive imbalance makes Vzz more positive, but uneven p orbitals, which aren't counted, often outweigh it.", "At Ta and Ru, a coarser mesh of k-points may change the gradient by up to a quarter, or by 0.04 × 10²¹ V/m² where it is small.", "The remaining notes are on the crystal's structure and ground state.", "Another structure of this formula, one from OQMD in space group F-43m, lies 29 meV per atom below the crystal."]}, "run_times": {"this_property": ["r²SCAN single point with electric field gradients (4 atoms, 14,872 k-points): 19 s on 16 vCPUs (Intel Xeon).", "r²SCAN single point with electric field gradients (4 atoms, 5,776 k-points): 38 s on 4 vCPUs (Intel Xeon).", "r²SCAN single point (4 atoms, 3,150 k-points): 28 s on 4 vCPUs (Intel Xeon).", "Together these used 9.5 vCPU-minutes."]}}